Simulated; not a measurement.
{"formula": "Os2OF8", "space_group": "C2/m", "property": "orbital make-up of the electronic states", "method": {"name": "r²SCAN+rVV10, with Löwdin's projections of the states", "program": "our DFT code", "known_error": "In our tests on 61 crystals, our DFT code and VASP agreed within 0.05 eV on a centre and 1 point on a share nine times in ten, but another choice of orbitals often changes a share by 10 to 60% of itself, and typically moves a centre by 0.1 eV, or by 0.3 for an early metal's d and 0.7 for a metal's p."}, "notes": ["Our DFT code projects the states on free atoms' orbitals, made orthogonal by Löwdin's method, and our own script averages over energy, so counts and shares are approximate.", "A shell's centre is the mean energy of the middle 80% of its filled states, over all its element's atoms, and its marks are the means around their 10% and 90% points. Its count includes its share of the bonds, so a formally empty shell has one too.", "What a shell has below the lowest energy that is counted, as in the 2s bands of N, O and F, is left out, so its count can be short.", "Energies are from the valence-band top, and states are counted down to −12 eV. A shell may have gaps between its marks, so its centre is a mean and needn't be a level. Weight in a distant band can pull a mark far out, and the centre too.", "The shares of the highest filled and the lowest empty state are means over any states that are degenerate with them. Those within 0.3 eV can differ, since a flatter band nearby can outweigh that state.", "The rest of the states lies in shells that aren't named, such as most elements' outer s, or in no orbital, as between the atoms. Most metals' empty p shells aren't projected on, so their neighbours' counts and shares take in part of that weight.", "These states are calculated without spin–orbit coupling, which would split Os 5d.", "The remaining notes are on the crystal's structure and ground state.", "Without a U, the gap in r²SCAN+rVV10 of a compound with moments on an open d shell can be several times too narrow.", "With spin–orbit coupling a gap in r²SCAN+rVV10 is usually too narrow, so it needn't be nearer the real one than the gap without.", "The magnetic orders were compared without spin–orbit coupling, which is strong on Os, and can change which is lowest.", "r²SCAN+rVV10 can choose the wrong magnetic order, or give one to a crystal that really has none."], "structure": {"cell": {"a": 5.938, "b": 8.584, "c": 6.265, "beta": 89.96}, "sites": [["Os", "4i", 0.1134, 0, 0.7335], ["O", "2a", 0, 0, 0], ["F", "4i", 0.1893, 0, 0.4193], ["F", "4i", 0.4109, 0, 0.8108], ["F", "8j", 0.1127, 0.2175, 0.7126]], "relaxed_in": "r²SCAN+rVV10", "starting_structure": "a calculated one from the Alexandria database"}, "values": {"filled_shells": {"Os 5d": {"electrons_per_atom": 5.1, "centre_eV": -4.42, "lower_mark_eV": -7.9, "upper_mark_eV": -0.1}, "O 2p": {"electrons_per_atom": 4.6, "centre_eV": -5.61, "lower_mark_eV": -9.0, "upper_mark_eV": -2.3}, "F 2p": {"electrons_per_atom": 5.5, "centre_eV": -4.31, "lower_mark_eV": -6.9, "upper_mark_eV": -2.3}}, "shares_within_0.3_eV_of_the_valence_band_top_percent": {"Os 5d": 53, "F 2p": 43, "O 2p": 3, "the rest": 1}, "shares_within_0.3_eV_of_the_conduction_band_bottom_percent": {"Os 5d": 65, "F 2p": 23, "O 2p": 10, "the rest": 2}, "shares_of_the_highest_filled_state_percent": {"Os 5d": 53, "F 2p": 40, "O 2p": 6, "the rest": 1}, "shares_of_the_lowest_empty_state_percent": {"Os 5d": 66, "O 2p": 20, "F 2p": 12, "the rest": 2}}, "ground_state": {"method": "r²SCAN+rVV10", "program": "our DFT code", "energy_above_hull_meV_per_atom": 49, "magnetic_order": "antiferromagnetic"}, "run_times": {"this_property": ["Our DFT code, r²SCAN+rVV10 single point with density of states (22 atoms, 60 k-points, 630-point k-mesh for the density of states, spin-polarised): 54 s on 16 vCPUs (Intel Xeon)."]}}